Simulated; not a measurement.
{"film": "amorphous In–Ga–Zn oxide (In:Ga:Zn = 5:1:3)", "defect": "one H in an oxygen vacancy", "series": "Single H atoms in oxygen vacancies in amorphous In–Ga–Zn oxide (In:Ga:Zn = 5:1:3), from site to site", "method": "Plane-wave PAW DFT in our DFT code, at the one k-point (¼, ¼, ¼) and at the film's own fixed lattice. r²SCAN found the structures, with the middle of a smooth cutoff at 330 eV in the searches and then at 540 eV. HSE06, DD-PBE0 and HISS are single points at those structures, at 510 eV. DD-PBE0 has 1/ε∞ = 0.255 of exact exchange, by the film's calculated ε∞, and HISS is a double range-separated hybrid. An even number of electrons was relaxed without spin, and then tested for a lower magnetic state in r²SCAN, but in the hybrids only at saddles with a narrow gap. \"HSE06, relaxed\" is no single point, but has each structure converged again in HSE06. At each charge DFT relaxed starting structures about the site, and for a full shell that stayed there a learned potential proposed more. The lowest form at the site was taken, which needn't be the lowest in the cell. Where hops were searched, it then settled, step by step, into any lower minimum that it reaches with its electrons kept, either over less than 0.2 eV or, if that minimum is no hop away, by a way no higher than its lowest hop. Values are for the settled form unless they say otherwise. Only forms with the H on metal were searched, and a hydroxyl beside trapped electrons may lie lower. Further electrons count as the defect's if a metal within 4.2 Å of the H has a good share of them, so their trap may be a new bond beside it. Some starts at −1 moved metals or an O by 1 to 3 Å to make room for one, and how fast such a form arises is unknown. The learned potential followed up only the first round of those starts, and only where that gave a new or lower form. A formation energy has the Fermi level at the conduction edge, counts O from ½O₂ and H from ½H₂ at rest, and has Kumagai and Oba's correction for a charge's images. A level (q/q′) is the Fermi level at which those charges tie. Levels are counted from the same method's conduction edge in the perfect cell, with its atoms at rest, so a negative one is in the gap and a positive one in the band. That edge is at Γ, from a 2×2×2 mesh. Electrons that spread over more than a quarter of the atoms are the band's, and give no value. Atoms' shares and charges, lengths and harmonic wavenumbers are r²SCAN's. A free energy adds the ideal gas and three modes for each atom that comes or goes, and no other change in the film's vibrations or edges. To see whether the glass itself had relaxed, each full shell's form was undone, with any missing O put back in the best of up to 25 holes. A form one hop away wasn't, and may include such a gain. It's the end of one of the lowest few hops, and others may end lower. In, Ga and Zn count as bonded to O within 2.65, 2.35 and 2.5 Å, and to H within 2.45, 2.2 and 2.25. A bond to O is broken or made if it passes that by 0.15 Å on both sides. Coordinates are in Å from the O, the vacant site, the H or the middle of two H.", "film's_making": "The film is modelled by 6 cubic, periodic and stoichiometric cells of 168 atoms, with no surface and no hydrogen of their own. A learned potential cooled each from a melt, at 10 K/ps from 1,900 to 700 K, at no pressure. 2 more of this film's cells were dropped for beginning to crystallise. r²SCAN relaxed the cells to zero pressure, though a cube keeps a shear stress of about 1 GPa, and aged them: it put a vacancy (neutral, and +2) or a proton at each O, or a hydride beside each metal atom, relaxed, undid that and relaxed again, and kept any form that was over 0.04 eV lower with no O–O or metal–metal bond. A wider search can still find lower ones. A sputtered or ALD film isn't made so, and its structure may differ.", "known_errors": "At 34 sites r²SCAN's search was repeated with twice the effort and another seed. Of their 60 forms, 49 kept their energy within 0.05 eV. Seven came out lower, by up to 0.4 eV (about 30% of r²SCAN's gap), and four higher, by up to 0.75. Forms in five compositions were relaxed again in cells eight times as large, in r²SCAN at the lower cutoff and with no new search. Some bare vacancies then gave their electrons to the band, and fell by 0.4 to 1.5 eV (30% of r²SCAN's gap or more), so the small cell can hold forms that a film wouldn't. They were all three neutral ones whose filled level lay within 0.3 eV of the conduction edge, three of 13 from there to 0.7, and seven of nine at +1 within 0.6, but none of 13 deeper forms. With electrons kept at the defect, 39 levels moved by 0.05 eV (root mean square; 4% of that gap), and 81 formation energies by 0.06, but 20 others, in which more than five atoms move over 0.5 Å, by 0.18 (15%). At the same structures, 16 r²SCAN levels differed in VASP by 0.04 eV, and 40 formation energies by 0.07 (root mean squares; 3 and 5% of the gap). From each method's conduction edge, 29 levels lay on average 0.57 eV higher in r²SCAN than in the RPA with G₀W₀'s edge, and 0.40 higher in HSE06 (19 and 14% of G₀W₀'s gap). DD-PBE0's and HISS's differed from the RPA's by 2 and 5% of it (root mean squares), though their gaps are 17% wider. Those tests were made before starts that rearrange the film were added at −1. With about twice the starts, that form's energy then stayed within 0.05 eV at 11 of 16 sites, fell at two, by up to 0.7 eV (about half of r²SCAN's gap), and rose at three, by up to 0.5. In cells eight times as large, 20 forms with two electrons trapped beside one H were relaxed again too. Five of the nine whose filled level lay over r²SCAN's conduction edge or within 0.3 eV of it gave them to the band, but none of 11 deeper ones. With their electrons kept, their levels moved by 0.05 eV (root mean square; 3% of r²SCAN's gap). ", "lab_check": "We found no measured thermodynamic level or formation energy of this defect in an amorphous film, so those and their trends with composition are unchecked. In crystalline ZnO, r²SCAN makes H on an O site a shallow donor, as is observed. Five of hydrogen's harmonic wavenumbers in crystalline ZnO and In₂O₃ were 5.3% from measured ones in r²SCAN (root mean square, with the stretches' anharmonicity taken out), which just misses our bar of 5%. This defect's two were 8% low and 5% high. HSE06's gap of amorphous InGaZnO₄ is 21% under measured ones, and DD-PBE0's and HISS's are 8 to 9% over.", "cell": {"atoms": "In40 Ga8 Zn24 O96", "side_Å": 12.89, "film's_density_g/cm³": 6.31}, "site": "cell 1, site 108 (In2GaZn), an O that was chosen at random, apart from its cell's others", "that_O_in_the_perfect_film": {"its_metals_(and_how_many_O_each_has)": "Ga at 1.92 Å (4 O), Zn at 2.14 Å (5 O), In at 2.26 Å (6 O), In at 2.28 Å (6 O)", "Bader_charge_e": -1.3, "electron's_potential_energy_over_the_mean_at_O_eV": -0.49, "atoms_within_3.5_Å_xyz": "O 0.00 0.00 0.00; Ga -1.17 -1.32 -0.75; Zn -0.30 2.11 0.23; In 0.37 -1.42 1.71; In 1.86 0.26 -1.29; O -0.34 -2.79 0.08; O 1.64 2.28 -0.55; O -2.82 -1.16 0.15; O -1.30 -1.29 -2.55; O -1.02 2.50 -1.66; O 2.26 -2.06 0.88; O 1.74 -1.78 -2.00; O -1.46 -0.97 2.84; O 0.84 1.12 -3.04; O 1.67 -0.27 2.91; In -1.36 0.83 -3.07"}, "cell's_gap_eV": {"r²SCAN": 1.08, "HSE06": 2.11, "DD-PBE0": 2.85, "HISS": 3.04, "HSE06, relaxed": 2.16}, "calculated_static_permittivity_in_the_correction": 14.3, "charges": [{"charge": "+1", "starting_structures": "28", "hydrogen_is": "H on metal", "hydrogen": [{"nearest_O_Å": 2.664, "its_metals": "Ga at 1.70 Å (3 O), In at 2.39 Å (5 O)", "Bader_charge_e": -0.5}], "from_the_chosen_site_Å": 0.34, "film's_change": {"furthest_move": "O by 0.90 Å", "move_over_0.5_Å": "4 O and 2 Zn", "bonds_broken": "2 In–O and 4 Zn–O", "bonds_made": "1 In–O and 3 Zn–O"}, "atoms_within_3.5_Å_xyz": "H 0.00 0.00 0.00; Ga -1.08 -1.19 -0.54; In 0.44 -1.23 2.00; In 2.17 0.50 -1.13; O -0.25 -2.63 0.32; Zn -0.13 2.74 0.43; O -1.19 -1.09 -2.33; O -2.70 -1.00 0.34; O 1.76 2.42 -0.25; O -1.21 -0.22 2.75; O 1.90 -1.53 -1.81; O 2.26 -1.77 1.08; O -0.88 2.66 -1.36; In -1.16 1.01 -2.80; O 1.04 1.33 -2.79; Zn 1.69 -2.94 -0.42", "H's_wavenumbers_cm⁻¹": [1377, 744, 663], "formation_energy_eV": {"r²SCAN": 3.52, "HSE06": 3.46, "DD-PBE0": 3.79, "HISS": 4.02, "HSE06, relaxed": 3.51}, "of_which_the_images'_correction_in_r²SCAN_eV": 0.08, "a_lower_form_one_hop_away": {"hop": "from H on metal to a hydroxyl", "barrier_in_r²SCAN_eV": 1.77, "formation_energy_eV": {"r²SCAN": 3.35, "HSE06": 3.35, "DD-PBE0": 3.7, "HISS": 4.19, "HSE06, relaxed": 3.39}}, "to_add_for_a_free_energy_eV": {"note": "Those two gases can't be in equilibrium together. In H₂, water sets a far lower potential for O, which wasn't calculated."}}, {"charge": "0", "starting_structures": "8, of which 5 gave electrons to the conduction band", "hydrogen_is": "H on metal", "hydrogen": [{"nearest_O_Å": 2.65, "its_metals": "Zn at 1.75 Å (4 O), In at 1.95 Å (5 O)", "Bader_charge_e": -0.44}], "trapped_electrons": {"of_the_highest_filled_level": "Ga with 3 O has 29% (and gains 0.47 e), Zn with 4 O has 13% (and gains 0.13 e)", "closest_of_those_metals": "Ga–Zn at 2.82 Å, against 3.23 in the perfect film"}, "from_the_chosen_site_Å": 1.07, "film's_change": {"furthest_move": "O by 1.64 Å", "move_over_0.5_Å": "3 O, 1 Zn and 1 Ga", "bonds_broken": "1 In–O and 2 Zn–O", "bonds_made": "2 In–O and 2 Zn–O"}, "trapped_electrons'_Kohn–Sham_level_eV": {"r²SCAN": -0.02, "HSE06": -0.55, "DD-PBE0": -1.25, "HISS": -1.16, "HSE06, relaxed": -0.66}, "formation_energy_eV": {"r²SCAN": 4.79, "HSE06": 4.72, "DD-PBE0": 4.73, "HISS": 5.0, "HSE06, relaxed": 4.72}}, {"charge": "−1", "starting_structures": "74, of which 46 gave electrons to the conduction band, 4 trapped their charge elsewhere in the film and 2 went to another place or bonding", "hydrogen_is": "H on metal", "hydrogen": [{"nearest_O_Å": 2.62, "its_metals": "Zn at 1.73 Å (4 O), In at 1.95 Å (5 O)", "Bader_charge_e": -0.44}], "trapped_electrons": {"of_the_highest_filled_level": "Ga with 3 O has 25% (and gains 0.75 e), Zn with 3 O has 19% (and gains 0.38 e)", "closest_of_those_metals": "Ga–Zn at 2.45 Å, against 3.23 in the perfect film"}, "from_the_chosen_site_Å": 1.22, "film's_change": {"furthest_move": "O by 1.78 Å", "move_over_0.5_Å": "1 O, 1 Ga and 1 Zn", "bonds_broken": "1 In–O and 2 Zn–O", "bonds_made": "2 In–O and 1 Zn–O"}, "atoms_within_3.5_Å_xyz": "H 0.00 0.00 0.00; Zn -0.10 1.54 -0.77; In 0.40 -1.84 0.52; O -0.23 -0.84 -2.47; O -1.38 -1.55 1.81; O 1.85 -0.88 1.85; O 1.76 1.54 -1.68; O -2.17 2.18 -0.19; O 0.36 3.18 0.32; In 1.82 -0.44 -2.67; O -2.70 -1.74 -0.95; O 2.35 -2.38 -0.39; Ga -2.95 -1.50 0.83; Zn -0.93 -0.32 3.27; Zn 3.28 -0.86 0.57; O -0.82 2.05 -2.69; O -0.18 -3.34 -1.02", "H's_wavenumbers_cm⁻¹": [1392, 668, 629], "trapped_electrons'_Kohn–Sham_level_eV": {"r²SCAN": -0.03, "HSE06": -0.58, "DD-PBE0": -1.28, "HISS": -1.11, "HSE06, relaxed": -0.67}, "formation_energy_eV": {"r²SCAN": 5.14, "HSE06": 4.85, "DD-PBE0": 4.53, "HISS": 4.73, "HSE06, relaxed": 4.81}, "of_which_the_images'_correction_in_r²SCAN_eV": 0.12, "to_add_for_a_free_energy_eV": {"for its H, against 0.05 bar of H₂": {"100 °C": 0.28}, "note": "Those two gases can't be in equilibrium together. In H₂, water sets a far lower potential for O, which wasn't calculated."}}], "level_(+1/−1)_from_the_conduction_edge_eV": {"r²SCAN": 0.81, "HSE06": 0.7, "DD-PBE0": 0.37, "HISS": 0.36, "HSE06, relaxed": 0.65}, "that_level_with_the_lower_forms_one_hop_away_eV": {"r²SCAN": 0.9, "HSE06": 0.75, "DD-PBE0": 0.42, "HISS": 0.27, "HSE06, relaxed": 0.71}, "stable_charge_at_the_conduction_edge,_before_any_hop": {"r²SCAN": "+1", "HSE06": "+1", "DD-PBE0": "+1", "HISS": "+1", "HSE06, relaxed": "+1"}, "those_methods_agree_on_it": true, "formation_energy_of_this_site's_vacancy_with_no_H,_before_any_settling_elsewhere,_by_charge_eV": {"+2": {"r²SCAN": 3.64, "HSE06": 3.69, "DD-PBE0": 4.36, "HISS": 4.69}, "0": {"r²SCAN": 4.38, "HSE06": 4.24, "DD-PBE0": 4.27, "HISS": 4.74, "HSE06, relaxed": 4.25}}, "energy_of_filling_it_from_H₂,_for_each_H,_with_electrons_at_the_conduction_edge_eV": {"from charge 0 to +1": {"r²SCAN": -0.87, "HSE06": -0.78, "DD-PBE0": -0.48, "HISS": -0.72, "HSE06, relaxed": -0.74}, "from charge +2 to +1": {"r²SCAN": -0.13, "HSE06": -0.23, "DD-PBE0": -0.57, "HISS": -0.67}}, "notes": ["At charge 0, in r²SCAN and HSE06, the highest filled level lies over the conduction edge or within 0.6 eV of it, so in a larger cell the band may take its electrons.", "At charge −1, in r²SCAN, the highest filled level lies over the conduction edge or within 0.3 eV of it, so in a larger cell the band may take its electrons."], "note_on_the_runs": "A run of rough relaxations has up to four, with the time of all and the steps of the longest.", "run_times": ["rough r²SCAN relaxations of a search, in our DFT code, 21 runs (168 atoms): 58 to 615 s each on 8 vCPUs (AMD EPYC, Intel Xeon).", "relaxations with a learned potential, and not DFT, 2 runs (168 atoms): 6 to 7 s each on one shared H100.", "rough r²SCAN relaxations of a search, in our DFT code, 25 runs (168 atoms): 112 to 1,779 s each on 4 vCPUs (AMD EPYC, Intel Xeon).", "r²SCAN relaxation and single point, in our DFT code, 5 runs (168 atoms): 190 to 832 s each on 8 vCPUs (AMD EPYC, Intel Xeon).", "single points in HSE06, DD-PBE0, HISS, with the search for lower states, in our DFT code, 2 runs (168 atoms): 40 to 58 s each on one H200.", "HSE06 relaxation and single point, in our DFT code, 2 runs (168 atoms): 21 to 23 s each on one H200.", "r²SCAN force constants by finite differences, in our DFT code, 3 runs (168 atoms): 154 to 261 s each on 8 vCPUs (AMD EPYC).", "single points in HSE06, DD-PBE0, HISS, with the search for lower states, in our DFT code, 2 runs (168 atoms): 48 to 172 s each on one H100.", "HSE06 relaxation and single point, in our DFT code, 2 runs (168 atoms): 27 to 84 s each on one H100.", "the molecule O₂ in each method, in our DFT code (2 atoms): 43 s on one H200.", "the molecule H₂ in each method, in our DFT code (2 atoms): 44 s on one H200.", "r²SCAN relaxation and single point, in our DFT code (168 atoms): 18 s on one H200.", "single points in r²SCAN, HSE06, DD-PBE0, HISS, with the search for lower states, in our DFT code (168 atoms): 125 s on one H100.", "single points in HSE06, with the search for lower states, in our DFT code (168 atoms): 44 s on one H200."]}